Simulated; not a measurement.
{"formula": "AgAlSnTe4", "space_group": "I-4", "property": "Seebeck coefficient against doping and temperature", "of": {"carriers": "electrons"}, "method": {"name": "Boltzmann equation at a constant relaxation time, on HSE06's bands with spin–orbit coupling, as our own script fitted them to its levels and r²SCAN's", "program": "The DFT code and BoltzTraP2 26.3.1", "known_error": "In our tests on 16 doped crystals with gaps under 1 eV in r²SCAN, it missed 66 measured coefficients by 20 μV/K in the median, and nine in ten by under 70."}, "notes": ["BoltzTraP2 interpolated the bands from 143 k-points that symmetry leaves distinct, and misses further points near the edges by about 1 meV.", "Each mass is that of one parabolic band with as many electrons and the same conductivity or Seebeck coefficient.", "The values without an axis are for grains of all orientations side by side.", "While one sign of carrier conducts, the coefficient depends on how the relaxation time changes with energy, and not on its length. The second set of values has scattering in proportion to the density of states, which in doped crystals missed measurements by more, nearly always falling short, and sometimes had the wrong sign.", "Doping only moves the Fermi level in the static crystal's bands, which is crude at 10²¹ per cm³. Phonon drag and polarons are left out, and whether the crystal can be so doped or so heated isn't calculated.", "The remaining notes are on the crystal's structure and ground state.", "r²SCAN+rVV10 puts Cu's and Ag's filled d levels too high, so such a compound's gap is typically 0.6 to 1.1 eV too narrow, and can close.", "With spin–orbit coupling a gap in r²SCAN+rVV10 is usually too narrow, so it needn't be nearer the real one than the gap without."], "caution": "Some of these results are doubtful; see the notes after them.", "structure": {"cell": {"a": 6.252, "c": 11.812}, "sites": [["Ag", "2a", 0, 0, 0], ["Al", "2c", 0, 0.5, 0.25], ["Sn", "2b", 0, 0, 0.5], ["Te", "8g", 0.2382, 0.2608, 0.6424]], "relaxed_in": "r²SCAN+rVV10", "starting_structure": "a calculated one, made by putting other elements into a structure from the Materials Project or the Crystallography Open Database and relaxing it with the learned potential PET-OMat"}, "values": {"net_doping_per_cm3": [1e+18, 1e+19, 1e+20, 1e+21], "seebeck_coefficient_microvolt_per_K": {"300 K": [-373, -186, -58, -39], "600 K": [-470, -276, -118, -69], "900 K": [-530, -346, -177, -89]}, "seebeck_coefficient_with_scattering_by_density_of_states_microvolt_per_K": {"300 K": [-320, -138, -23, 16], "600 K": [-407, -214, -52, 22], "900 K": [-452, -265, -87, 19]}, "seebeck_coefficient_by_axis_microvolt_per_K": {"a": {"300 K": [-374, -187, -59, -43], "600 K": [-472, -278, -120, -76], "900 K": [-531, -350, -182, -97]}, "c": {"300 K": [-372, -185, -57, -32], "600 K": [-468, -274, -114, -57], "900 K": [-528, -341, -170, -77]}}, "conductivity_over_relaxation_time_1e18_per_ohm_m_s": {"300 K": [0.068, 0.66, 5.5, 32], "600 K": [0.06, 0.59, 5.1, 30], "900 K": [0.053, 0.51, 4.5, 27]}, "conductivity_over_relaxation_time_by_axis_1e18_per_ohm_m_s": {"a": {"300 K": [0.057, 0.56, 4.6, 29], "600 K": [0.051, 0.5, 4.3, 27], "900 K": [0.045, 0.43, 3.9, 25]}, "c": {"300 K": [0.091, 0.88, 7.1, 37], "600 K": [0.079, 0.78, 6.5, 34], "900 K": [0.068, 0.66, 5.7, 31]}}, "undoped_seebeck_coefficient_microvolt_per_K": {"600 K": -49, "900 K": -68}, "undoped_seebeck_coefficient_with_scattering_by_density_of_states_microvolt_per_K": {"600 K": 19, "900 K": -124}, "undoped_seebeck_coefficient_by_axis_microvolt_per_K": {"a": {"600 K": 98, "900 K": 20}, "c": {"600 K": -329, "900 K": -222}}, "undoped_conductivity_over_relaxation_time_1e18_per_ohm_m_s": {"600 K": 0.00021, "900 K": 0.009}, "undoped_conductivity_over_relaxation_time_by_axis_1e18_per_ohm_m_s": {"a": {"600 K": 0.0002, "900 K": 0.0086}, "c": {"600 K": 0.00021, "900 K": 0.0098}}, "undoped_carriers_of_each_sign_per_cm3": {"600 K": 1800000000000000.0, "900 K": 9.8e+16}, "fermi_level_above_the_conduction_band_bottom_eV": {"300 K": [-0.05, 0.02, 0.17, 0.48], "600 K": [-0.15, -0.03, 0.15, 0.46], "900 K": [-0.29, -0.11, 0.11, 0.43]}, "conductivity_mass_in_electron_masses": {"300 K": [0.41, 0.42, 0.52, 0.89], "600 K": [0.47, 0.48, 0.56, 0.95], "900 K": [0.55, 0.55, 0.63, 1.0]}, "seebeck_mass_in_electron_masses": {"300 K": [0.39, 0.4, 0.42, 1.3], "600 K": [0.42, 0.42, 0.47, 1.2], "900 K": [0.48, 0.49, 0.56, 1.1]}, "highest_power_factor_over_relaxation_time_1e10_W_per_m_K2_s": {"300 K": 4.7, "600 K": 14, "900 K": 22}, "doping_at_that_power_factor_per_cm3": {"300 K": 1e+21, "600 K": 1e+21, "900 K": 8e+20}, "seebeck_coefficient_at_that_power_factor_microvolt_per_K": {"300 K": -39, "600 K": -69, "900 K": -96}, "with_a_coefficient_of_at_least_100_microvolt_per_K": {"highest_power_factor_over_relaxation_time_1e10_W_per_m_K2_s": {"300 K": 2.5, "600 K": 7.2, "900 K": 22}, "doping_at_that_power_factor_per_cm3": {"300 K": 2e+19, "600 K": 2e+20, "900 K": 7e+20}, "seebeck_coefficient_at_that_power_factor_microvolt_per_K": {"300 K": -135, "600 K": -100, "900 K": -100}}, "gap_of_these_bands_eV": 0.96}, "ground_state": {"method": "r²SCAN+rVV10", "program": "dft", "energy_above_hull_meV_per_atom": 8, "magnetic_order": "none"}, "notes_on_the_results": {"notes": ["The bands are r²SCAN's, corrected by a fit to HSE06's own levels at 44 k-points. Near the edges the fit misses a point that is left out of it by about 2 meV, on average.", "The bands have a gap of 0.96 eV, against a gap of 0.58 eV in r²SCAN with spin–orbit coupling. HSE06 was made self-consistent on a thin k-mesh, which can widen a narrow gap by about 0.05 eV.", "Within 0.3 eV of their bottom, the conduction bands have minima at the zone-boundary point k = (0, 0, 1) (one valley). Here k is in the reciprocal axes of the conventional cell. Valleys with a barrier of under 15 meV between them count as one.", "The undoped crystal's own electrons and holes change the coefficient by 10 μV/K or more up to 10¹⁸ per cm³ at 900 K, and the second set's often at heavier doping and lower temperature too. Those values hang on the gap, and on giving electrons and holes the same relaxation time.", "The undoped values hang on the gap, and the coefficient above all on the assumption that electrons and holes have the same relaxation time. At 600 K the two sets disagree even in its sign, so the bands alone don't settle it. At 600 and 900 K they hold only for a perfect crystal, since a real one's defects can outnumber so few carriers. At 300 K the gap is too wide for the sums to give them.", "The highest power factor is sought among the dopings of 10¹⁷ to 10²¹ per cm³ that give the coefficient the carriers' own sign, and leave the Fermi level within 0.5 eV of the gap. At 300 and 600 K it is still rising at one of those limits. At 300, 600 and 900 K its coefficient is under 100 μV/K in size, so the carriers' own conduction of heat would leave a poor thermoelectric."]}, "run_times": {"this_property": ["r²SCAN single point, 2 runs (7 atoms): 6 s (36 k-points) and 10 s (200 k-points) on 4 vCPUs.", "r²SCAN single point with band energies, 2 runs (7 atoms, 5×5×5 k-mesh): 6 s (bands at 6 k-points) and 19 s (bands at 87 k-points) on 4 vCPUs (AMD EPYC).", "r²SCAN+SOC single point with band energies, 4 runs (7 atoms, 75 k-points): from 8 s (bands at 5 k-points) to 24 s (bands at 106 k-points) on 16 vCPUs (AMD EPYC), summing to 64 s.", "r²SCAN+SOC single point with band energies (7 atoms, 75 k-points, bands at 3 k-points): 28 s on 4 vCPUs (AMD EPYC).", "Gaussian-process model of a hybrid's correction to the bands, 3 runs: 1 to 2 s each on 4 vCPUs (AMD EPYC), summing to 5 s.", "HSE06+SOC single point with band energies, 2 runs (7 atoms, 16 k-points, light settings): 2.2 min (bands at 22 k-points) and 2.6 min (bands at 17 k-points) on 16 vCPUs (AMD EPYC).", "BoltzTraP2, band interpolation and Boltzmann transport (7 atoms, 8 bands, 143 irreducible k-points): 12 s on 4 vCPUs (AMD EPYC).", "BoltzTraP2, band interpolation and search for valleys (7 atoms, 8 bands, 143 irreducible k-points): 9 s on 4 vCPUs (AMD EPYC).", "Together these used 1.7 vCPU-hours."]}}